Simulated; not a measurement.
{"subject": "a clean grain boundary", "material": "Ag (fcc)", "boundary": "Σ59 (7-13)[11-2] symmetric tilt boundary", "method": "Plane-wave PAW DFT in our DFT code, at 0 K, without vibrations or spin–orbit coupling. The cell is a periodic bicrystal of 94 atoms, with two equivalent boundaries about 13 Å apart. r²SCAN relaxed its atoms (to 0.01 eV/Å, from a shaken start in place of the program's test for saddles) and its third vector, with the other two held at r²SCAN's bulk lattice. The boundary's energy is the bicrystal's excess over the perfect crystal, on the same k-points in the plane. The work of separation is the energy to part one boundary into two faces in the same repeat, so it has no plastic work and no larger reconstruction. The faces are as the cut leaves them, and may keep part of the boundary. r²SCAN relaxed the faces on a coarser mesh, and their energy is on the bicrystal's. The values in PBEsol and RPBE are single points on r²SCAN's structures, scaled evenly to each method's own bulk volume. The bicrystal's mesh has 54 k-points, a Gaussian smearing of 0.15 eV is extrapolated to none, and the smooth cutoff's middle is 450 eV in r²SCAN, 450 eV in PBEsol and 450 eV in RPBE. The search for lower electronic states was on for these energies.", "search": "Potentials only proposed the structures. 3,601 trials, many with annealing, varied the grains' slide and the boundary's number of atoms, in repeats of up to 2 coincidence cells. Most ran on the learned potential NEP89, and the learned potential PET-MAD ranked the best. The first two searches, which were independent, ended on the same energy. r²SCAN relaxed 6 candidates, and this is the lowest that ended soundly, or the simplest within 0.003 J/m² plus 0.7% of it. The cut is the weakest that the potential found among 76 flat and wavy ones, with the two weakest compared in r²SCAN.", "lab_check": "This sort missed its lab check, of clean boundaries in metals. The median of three of our higher-energy boundaries stood for a polycrystal. The energies were measured hot, and ours are at 0 K. Works of separation are unchecked.", "our_tests": "These are of samples from all our crystals. Of 62 boundaries searched again, about three times as long and from other seeds, 4 fell by 3 to 5% in energy and no other by over 1%. In 30, grains 1.7 times as thick changed the energy by 1.3% on average (at most 6.5%), and the excess volume by 0.03 Å (10% of its mean). Relaxing 13 again, with no symmetry and the program's own tolerances and test for saddles, left 12 within 0.5%, while one grain of the other transformed. On six, VASP's r²SCAN was within 3% of our DFT code's in the work of separation, and in the energy within 4%, or 0.003 J/m² for a twin of 0.02.", "geometry": {"relation": "The upper grain is the lower one turned by 180° about the boundary's normal.", "disorientation_deg": 46.0, "lower_grain's_directions": {"x": "[11-2]", "y": "[-1 17 8]"}, "r²SCAN_lattice_constants_A": [4.105, 4.105, 4.105], "in_series": ["symmetric tilt about [11-2], at 85.1° (the tilt angle, which is 0° on (1-10))"]}, "boundary_energy_J_m2": {"r²SCAN": 0.581, "PBEsol": 0.701, "RPBE": 0.458}, "work_of_separation_J_m2": {"r²SCAN": 1.62, "PBEsol": 1.75, "RPBE": 0.91}, "agreement": "The methods agree on the sign of the boundary's energy, and span 42% of r²SCAN's value. The methods agree on the sign of the work of separation, and span 52% of r²SCAN's value.", "r²SCAN_plain_faces": {"about": "r²SCAN relaxed the perfect crystal's slab, 14 Å thick or more and in its smallest repeat, at the flat cut on this plane that the potential found weakest. Where the grains' planes differ, it's the mean of their two slabs. The work to those faces is the work of that cleaving less the boundary's energy.", "work_of_cleaving_the_perfect_crystal_J_m2": 2.21, "work_of_separation_to_those_faces_J_m2": 1.63}, "r²SCAN_form": {"about": "A bond joins atoms within 3.5 Å. An atom is disturbed if its nearest shells, of twelve or more atoms, lie, as a root mean square, over a tenth of the shortest bond from their places in either grain. A hole's radius is the distance from its middle to the nearest nucleus. Counts are for one boundary.", "excess_volume_A3_per_A2": 0.35, "repeat_in_coincidence_cells": 2, "repeat's_area_A2": 64.7, "the_boundary's_plane_is": "no mirror or glide plane", "disturbed_atoms_per_nm2": 30.9, "net_bonds_missing_per_nm2": 15.5, "bonds_cut_in_separation_per_nm2": 37.1, "shortest_distances_A": {"bicrystal": {"Ag–Ag": 2.63}, "bulk": {"Ag–Ag": 2.9}}, "roomiest_hole's_radius_A": {"bicrystal": 2.35, "bulk": 2.05}}, "r²SCAN_sites": {"about": "The 12 most disturbed of the boundary's unlike sites, and then the bulk's.", "columns": ["element", "height_over_the_boundary_A", "in_each_repeat", "bonds", "shortest_bond_A", "mean_bond_A", "voronoi_volume_A3", "bader_charge_e"], "rows": [["Ag", -0.24, 1, 12, 2.9, 3.07, 20.5, 0.03], ["Ag", -0.06, 1, 10, 2.68, 2.81, 16.7, -0.06], ["Ag", -0.2, 1, 11, 2.83, 2.94, 19.0, 0.0], ["Ag", -0.21, 1, 12, 2.86, 2.95, 18.3, 0.0], ["Ag", -1.52, 1, 10, 2.63, 2.84, 17.5, -0.04], ["Ag", -0.62, 1, 10, 2.73, 2.96, 20.3, 0.04], ["Ag", 1.1, 1, 10, 2.63, 2.86, 18.0, -0.02], ["Ag", 1.16, 1, 10, 2.71, 2.83, 17.4, -0.02], ["Ag", -1.53, 1, 11, 2.71, 2.87, 17.2, -0.02], ["Ag", -1.66, 1, 11, 2.81, 2.96, 19.0, 0.0], ["Ag", 1.17, 1, 11, 2.78, 2.97, 19.1, 0.0], ["Ag", 1.4, 1, 11, 2.68, 2.92, 18.6, -0.01], ["Ag", "bulk", null, 12, 2.9, 2.9, 17.3, 0.0]]}, "r²SCAN_other_forms": [{"repeat_in_coincidence_cells": 2, "boundary_energy_J_m2": 0.588, "excess_volume_A3_per_A2": 0.36}, {"repeat_in_coincidence_cells": 1, "boundary_energy_J_m2": 0.59, "excess_volume_A3_per_A2": 0.44}], "r²SCAN_structure": {"about": "The relaxed bicrystal, in Cartesian Å. One boundary lies at z = 12.91, and the other at about 0.", "cell": [[5.028, 0.0, 0.0], [1.676, 12.873, 0.0], [0.0, 0.0, 25.825]], "atoms": ["Ag 2.30 4.75 1.10", "Ag 3.39 11.68 1.16", "Ag 0.97 1.51 1.17", "Ag 1.42 7.46 1.40", "Ag 4.80 3.87 2.01", "Ag 5.73 10.50 2.06", "Ag 3.48 0.55 2.35", "Ag 3.97 6.65 2.44", "Ag 3.19 9.38 2.87", "Ag 2.34 2.97 3.19", "Ag 2.41 12.29 3.62", "Ag 1.46 5.69 3.63", "Ag 5.68 8.44 4.03", "Ag 4.91 2.08 4.22", "Ag 4.87 11.24 4.58", "Ag 4.01 4.76 4.71", "Ag 3.19 7.49 5.12", "Ag 2.41 1.06 5.23", "Ag 2.36 10.21 5.61", "Ag 1.52 3.79 5.83", "Ag 5.72 6.53 6.25", "Ag 4.89 0.07 6.26", "Ag 4.89 9.25 6.69", "Ag 4.04 2.81 6.89", "Ag 4.02 11.94 7.28", "Ag 3.20 5.57 7.37", "Ag 2.40 8.29 7.81", "Ag 1.53 1.79 7.91", "Ag 1.53 10.95 8.34", "Ag 0.68 4.59 8.47", "Ag 4.93 7.32 8.87", "Ag 4.01 0.74 8.90", "Ag 4.10 10.06 9.39", "Ag 3.19 3.65 9.56", "Ag 2.36 6.36 10.04", "Ag 3.09 12.58 10.06", "Ag 0.66 2.54 10.46", "Ag 1.64 9.14 10.56", "Ag 4.84 5.48 11.18", "Ag 5.61 11.65 11.25", "Ag 3.09 1.51 11.39", "Ag 4.17 8.19 11.39", "Ag 2.17 4.39 12.29", "Ag 3.19 10.60 12.67", "Ag 0.71 0.53 12.71", "Ag 1.80 7.23 12.71", "Ag 4.60 3.28 12.85", "Ag 4.40 8.12 14.01", "Ag 3.31 1.19 14.07", "Ag 5.73 11.36 14.08", "Ag 5.29 5.42 14.31", "Ag 1.91 9.00 14.92", "Ag 0.98 2.38 14.97", "Ag 3.23 12.33 15.26", "Ag 2.73 6.22 15.35", "Ag 3.52 3.49 15.78", "Ag 4.36 9.90 16.10", "Ag 4.29 0.58 16.53", "Ag 5.24 7.18 16.55", "Ag 1.02 4.43 16.94", "Ag 1.79 10.80 17.13", "Ag 1.83 1.63 17.50", "Ag 2.69 8.11 17.62", "Ag 3.52 5.38 18.03", "Ag 4.29 11.81 18.15", "Ag 4.34 2.66 18.52", "Ag 5.18 9.08 18.75", "Ag 0.99 6.35 19.16", "Ag 1.81 12.81 19.17", "Ag 1.82 3.63 19.60", "Ag 2.66 10.06 19.81", "Ag 2.68 0.93 20.19", "Ag 3.50 7.31 20.28", "Ag 4.30 4.59 20.73", "Ag 5.17 11.08 20.82", "Ag 5.18 1.92 21.26", "Ag 6.02 8.28 21.38", "Ag 1.77 5.55 21.78", "Ag 2.69 12.13 21.81", "Ag 2.60 2.82 22.30", "Ag 3.51 9.22 22.47", "Ag 4.34 6.51 22.95", "Ag 3.61 0.30 22.98", "Ag 6.05 10.33 23.37", "Ag 5.06 3.73 23.47", "Ag 1.86 7.40 24.09", "Ag 1.09 1.22 24.16", "Ag 3.61 11.37 24.30", "Ag 2.53 4.68 24.30", "Ag 4.53 8.48 25.20", "Ag 3.52 2.28 25.58", "Ag 5.99 12.34 25.62", "Ag 4.91 5.64 25.62", "Ag 2.10 9.60 25.76"]}, "run_times": ["search for the boundary's low forms, on the learned potential NEP89 (in LAMMPS) and the learned potential PET-MAD, 2 runs: 383 to 776 s each on 16 vCPUs (AMD EPYC, Intel Xeon).", "r²SCAN relaxation of the bulk, in our DFT code (1 atoms): 17 s on 16 vCPUs (AMD EPYC).", "r²SCAN relaxation of one form of the boundary, with single points of it and of the perfect crystal, in our DFT code, 6 runs (46 to 96 atoms): 237 to 612 s each on 16 vCPUs (AMD EPYC, AMD EPYC 9755, Intel Xeon).", "r²SCAN single points of the bicrystal and the perfect crystal, in our DFT code, 3 runs (48 to 94 atoms): 509 to 1,239 s each on 16 vCPUs (AMD EPYC, Intel Xeon).", "search for the weakest cut, on the learned potential PET-MAD (94 atoms): 114 s on 16 vCPUs (AMD EPYC).", "r²SCAN relaxation and single point of the cleaved cell, in our DFT code, 2 runs (94 atoms): 884 to 1,107 s each on 32 vCPUs (AMD EPYC 9755).", "PBEsol relaxation of the bulk, in our DFT code (1 atoms): 20 s on 16 vCPUs (AMD EPYC).", "PBEsol single points of the bicrystal and the perfect crystal, in our DFT code (94 atoms): 453 s on 16 vCPUs (Intel Xeon).", "PBEsol single point of the cleaved cell, in our DFT code (94 atoms): 296 s on 32 vCPUs (Intel Xeon).", "RPBE relaxation of the bulk, in our DFT code (1 atoms): 13 s on 16 vCPUs (AMD EPYC).", "RPBE single points of the bicrystal and the perfect crystal, in our DFT code (94 atoms): 834 s on 16 vCPUs (Intel Xeon).", "RPBE single point of the cleaved cell, in our DFT code (94 atoms): 230 s on 32 vCPUs (AMD EPYC).", "search for the perfect crystal's weakest flat cut, on the learned potential PET-MAD (27 atoms): 14 s on 8 vCPUs (Intel Xeon).", "r²SCAN relaxation and single point of the cleaved cell, in our DFT code (27 atoms): 210 s on 16 vCPUs (Intel Xeon)."]}